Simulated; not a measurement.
{"formula": "Ca3Fe2Cu2As4", "space_group": "P2/c", "property": "Bader charges", "method": {"name": "r²SCAN, with Bader's analysis of the density", "program": "our DFT code", "known_error": "In our tests on over 100 crystals, our DFT code's and VASP's mean charges of an element differed by 0.01 e in the median, and by about 0.3 e at most, in perchlorates, where our DFT code's match a calculation with all the electrons."}, "notes": ["Sites are numbered by element in the order of the structure's list, and are given only where an element's atoms differ by 0.05 e or more.", "A Bader charge is not an oxidation state: in a salt it's usually smaller, and in an alloy it also counts how the atoms share the space.", "Our own script averages the atoms' charges, and gives any maximum of the density on a bond between two like atoms of a non-metal or metalloid to those atoms.", "Electrons between the atoms, as in an electride, count as an atom's unless the density has a maximum there.", "The remaining notes are on the crystal's structure and ground state.", "r²SCAN puts the magnetic metals Cr, Fe and Co too low in energy beside many of their compounds, so one that has been made can seem unstable, most of all where that element is among its competing phases.", "r²SCAN can give a metal moments that are too large, or that the real one lacks, and can choose the wrong order."], "structure": {"cell": {"a": 15.048, "b": 4.094, "c": 7.075, "beta": 90.72}, "sites": [["Ca", "2e", 0, 0.2502, 0.25], ["Ca", "4g", 0.2701, 0.2403, 0.2571], ["Fe", "4g", 0.4497, 0.2286, 0.593], ["Cu", "4g", 0.1363, 0.2512, 0.9204], ["As", "4g", 0.1333, 0.2496, 0.5868], ["As", "4g", 0.3899, 0.2713, 0.9281]], "relaxed_in": "r²SCAN", "starting_structure": "a calculated one from the Alexandria database"}, "values": {"mean_charges_e": {"Ca": 1.43, "Fe": 0.59, "Cu": -0.15, "As": -1.29}, "charges_of_unlike_sites_e": {"As1": -1.26, "As2": -1.33}, "mean_basin_volumes_Å3": {"Ca": 13.7, "Fe": 14.4, "Cu": 16.9, "As": 28.6}}, "ground_state": {"method": "r²SCAN", "program": "our DFT code", "energy_above_hull_meV_per_atom": 8, "magnetic_order": "antiferromagnetic"}, "notes_on_the_results": {"notes": ["The remaining notes are on the crystal's structure and ground state.", "The crystal's relaxation began in space group P-3m1 with 11 atoms in the primitive cell, and didn't keep that symmetry."]}, "run_times": {"this_property": ["Our DFT code, r²SCAN single point with Bader charges (44 atoms, 144 k-points, spin-polarised): 7.3 min on 16 vCPUs (AMD EPYC)."]}}